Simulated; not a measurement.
{"formula": "Ta3C2", "space_group": "R-3c", "property": "Bader charges", "method": {"name": "r²SCAN, with Bader's analysis of the density", "program": "our DFT code", "known_error": "In our tests on over 100 crystals, our DFT code's and VASP's mean charges of an element differed by 0.01 e in the median, and by about 0.3 e at most, in perchlorates, where our DFT code's match a calculation with all the electrons."}, "notes": ["A Bader charge is not an oxidation state: in a salt it's usually smaller, and in an alloy it also counts how the atoms share the space.", "Our own script averages the atoms' charges, and gives any maximum of the density on a bond between two like atoms of a non-metal or metalloid to those atoms.", "Electrons between the atoms, as in an electride, count as an atom's unless the density has a maximum there.", "The values leave out spin–orbit coupling."], "caution": "The crystal's structure or ground state is in some doubt; see the notes after the results.", "values": {"mean_charges_e": {"Ta": 1.36, "C": -2.04}, "mean_basin_volumes_Å3": {"Ta": 13.8, "C": 11.2}}, "structure": {"cell": {"a": 5.448, "c": 14.924}, "sites": [["Ta", "18e", 0.3261, 0, 0.25], ["C", "12c", 0, 0, 0.1598]], "relaxed_in": "r²SCAN", "starting_structure": "a calculated one from the Alexandria database"}, "ground_state": {"method": "r²SCAN", "program": "our DFT code", "energy_above_hull_meV_per_atom": 61, "magnetic_order": "none"}, "notes_on_the_results": {"notes": ["The remaining notes are on the crystal's structure and ground state.", "Another structure of this formula, one from Alexandria in space group R-3m, lies 57 meV per atom below the crystal."]}, "run_times": {"this_property": ["Our DFT code, r²SCAN single point with Bader charges (10 atoms, 9×9×9 k-mesh): 34 s on 4 vCPUs (AMD EPYC)."]}}